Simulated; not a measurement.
{"formula": "TlBiF6", "space_group": "P-31c", "property": "refractive index and optical absorption", "method": {"name": "r²SCAN by independent particles, moved to HSE06's gap, without excitons, local fields, phonons or spin–orbit coupling", "program": "dft", "known_error": "In our tests on 54 crystals with direct gaps over 1.2 eV, it missed the refractive index measured below the gap by 3% on average, while Abbe numbers were about a quarter too high, and absorption near the edge was often only half the measured."}, "notes": ["If p, d or f levels of Tl and Bi form a band edge, spin–orbit coupling mixes them, which can brighten a weak or forbidden transition, though not one that parity forbids, and can shrink the spread between polarisations.", "The onsets share the error of HSE06's gap. In our tests on ten halides of Tl or Pb, HSE06 without spin–orbit coupling missed the measured gap by 0.3 eV on average, either way.", "Coordinates of k are in the reciprocal axes of the conventional cell.", "The remaining notes are on the crystal's structure and ground state.", "The gap of a halide in r²SCAN is typically 25 to 35% too narrow, by our tests.", "With spin–orbit coupling a gap in r²SCAN is usually too narrow, so it needn't be nearer the real one than the gap without."], "caution": "Some of these results are doubtful; see the notes after them.", "values": {"refractive_index_at_long_wavelengths": 1.68, "electronic_permittivity": 2.83, "refractive_index_at_589_nm": 1.72, "refractive_index_at_589_nm_by_polarisation": {"across c": 1.7, "along c": 1.76}, "birefringence_at_long_wavelengths": 0.045, "birefringence_at_589_nm": 0.052, "abbe_number": 22, "onset_of_direct_absorption_at_1_per_μm_eV": 4.16, "onset_above_band_gap_eV": 0.22, "onset_of_direct_absorption_at_10_per_μm_eV": 4.38, "direct_absorption_at_589_nm_per_μm": 0, "efficiency_of_an_ideal_solar_cell_0.5_μm_thick_by_direct_absorption_percent": 0.0}, "structure": {"cell": {"a": 5.456, "c": 10.717}, "sites": [["Tl", "2b", 0, 0, 0], ["Bi", "2c", "1/3", "2/3", 0.25], ["F", "12i", 0.0151, 0.3241, 0.1227]], "relaxed_in": "r²SCAN", "starting_structure": "a calculated one from the Alexandria database"}, "ground_state": {"method": "r²SCAN", "program": "dft", "energy_above_hull_meV_per_atom": 77, "magnetic_order": "none"}, "notes_on_the_results": {"notes": ["Every transition is moved up by 0.96 eV, which makes the least direct gap 4.16 eV, as in HSE06. The band gap in HSE06 is 3.94 eV, and without phonons nothing is absorbed between the two.", "The transition across r²SCAN's least direct gap, at a point near k = (0.64, −0.29, 0.35), is weak: its Kane energy 2|p|²/m is 0.40 eV, as a mean over polarisations (0.59 across c and 0.01 along c). The first transition at that point whose mean Kane energy is 1 eV or more lies 3.08 eV higher.", "Some polarisation reaches 1 per μm at 4.16 eV, and at 4.30 eV all of them do, a spread of 0.14 eV. By axis, it is first reached at 4.16 eV across c and 4.30 eV along c.", "Up to 11 eV, the mean ε₂, smoothed by 0.1 eV, has peaks of 2.4 at 4.5 eV and 3.2 at 8.0 eV.", "Spin–orbit coupling, which is left out, narrows the least direct gap by 0.20 eV, and may move the onsets by as much.", "The remaining notes are on the crystal's structure and ground state.", "The crystal lies 77 meV per atom above another structure of this formula, one from our own calculations in space group Pmn2_1."]}, "run_times": {"this_property": ["HSE06 single point with band energies (16 atoms, 48 k-points, bands at 4 k-points): 46 s on 16 vCPUs (Intel Xeon).", "r²SCAN single point with independent-particle optics (16 atoms, 75 k-points, 126 bands, k·p interpolation between the k-points): 48 s on 4 vCPUs (Intel Xeon).", "r²SCAN single point with independent-particle optics (16 atoms, 75 k-points, 1 k-point for the optics, 28 empty bands): 11 s on 4 vCPUs (Intel Xeon).", "Together these used 16 vCPU-minutes."]}}